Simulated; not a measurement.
{"series": "Wet etching by H₃PO₄, with 3 further water molecules: Si(OH)₂R–OSiH₃", "what_changes": "the group R on the centre", "about": "These values are gathered from the members' own records, and the series may have further members that aren't given here. A pair of members is compared in the methods that have both. The methods disagree on it if two put it in opposite orders, each by more than any stated margin, and it's otherwise too close to tell if one is within that margin. Signs are counted likewise. A percentage is null where the mean size is within the margin. Agreement between methods doesn't show that they're right.", "quantities": [{"quantity": "the free-energy barrier at 25 °C, in kJ/mol, as the largest rise from the separate reactants, their complex or an intermediate", "methods_and_checks": ["Each cluster is a free molecule, whose name gives the bond that breaks after a dash, or as atoms 1 and 2 of its SMILES, and one step's rate isn't a film's etch rate. The functionals' values are def2-TZVPD single points by PySCF 2.15.1, in SMD water unless another continuum is named, on B3LYP-D4's structures, which a learned potential proposed, and with B3LYP-D4's vibrations. Any CCSD(T) is Psi4 1.11's DLPNO, with MP2's correction to the basis limit and ωB97M-V's solvation. The separate reactants are the cluster alone, and the etchant with its waters, each at 1 mol/L but for water, which is pure. Every method's barrier is along the path whose top is the lowest found by ωB97M-V, though it may start from a minimum beside that path, and every method's highest free energy is on that same path, which needn't be the lowest by the other methods. These calculations missed their check against measurements. ωB97M-V's barriers are 13 kJ/mol (17%) off on average for molecules in water, and order 49 of 53 clearly different pairs rightly, but its differences are about as far off as the measured ones are large. Against films' etch rates it's 27 kJ/mol (30%) off for Si, Ge and their compounds, and 44 (54%) too low for metals' oxides. It orders only 24 of 35 clear pairs of films rightly, and wrongly makes nitride faster than silica in dilute HF, and Ge slower than Si in H₂O₂."], "members": [{"member": "Si(CH₃)(OH)₂–OSiH₃", "note": "Associative. Its record lists a doubt.", "ωB97M-V": 85.2, "PBE0-D3(BJ)": 82.2, "r²SCAN-D4": 75.2, "LC-ωPBE-D3(BJ)": 83.1, "CCSD(T)": 96.3, "ωB97M-V in C-PCM": 86.9}, {"member": "Si(C₂H₅)(OH)₂–OSiH₃", "note": "Associative.", "ωB97M-V": 83.0, "PBE0-D3(BJ)": 77.5, "r²SCAN-D4": 75.9, "LC-ωPBE-D3(BJ)": 76.8, "ωB97M-V in C-PCM": 85.5}, {"member": "Si(C(CH₃)₃)(OH)₂–OSiH₃", "note": "Associative.", "ωB97M-V": 100.6, "PBE0-D3(BJ)": 97.6, "r²SCAN-D4": 95.1, "LC-ωPBE-D3(BJ)": 98.6, "ωB97M-V in C-PCM": 103.2}, {"member": "Si(CH=CH₂)(OH)₂–OSiH₃", "note": "Associative.", "ωB97M-V": 85.0, "PBE0-D3(BJ)": 78.8, "r²SCAN-D4": 72.2, "LC-ωPBE-D3(BJ)": 80.7, "ωB97M-V in C-PCM": 83.1}, {"member": "Si(C₆H₅)(OH)₂–OSiH₃", "note": "Associative.", "ωB97M-V": 65.9, "PBE0-D3(BJ)": 67.0, "r²SCAN-D4": 66.1, "LC-ωPBE-D3(BJ)": 64.2, "ωB97M-V in C-PCM": 71.5}, {"member": "Si(CF₃)(OH)₂–OSiH₃", "note": "Associative.", "ωB97M-V": 47.3, "ωB97M-V in C-PCM": 48.9}, {"member": "Si(CH₂CH₂CF₃)(OH)₂–OSiH₃", "note": "Associative. Its record lists a doubt.", "ωB97M-V": 78.0, "PBE0-D3(BJ)": 77.7, "r²SCAN-D4": 72.3, "LC-ωPBE-D3(BJ)": 76.3, "ωB97M-V in C-PCM": 79.3}, {"member": "Si(CH₂Cl)(OH)₂–OSiH₃", "note": "Associative.", "ωB97M-V": 82.0, "PBE0-D3(BJ)": 71.8, "r²SCAN-D4": 66.9, "LC-ωPBE-D3(BJ)": 76.4, "ωB97M-V in C-PCM": 82.4}, {"member": "Si(CH₂OH)(OH)₂–OSiH₃", "note": "Associative.", "ωB97M-V": 64.2, "PBE0-D3(BJ)": 59.7, "r²SCAN-D4": 57.3, "LC-ωPBE-D3(BJ)": 63.6, "ωB97M-V in C-PCM": 61.6}, {"member": "Si(CH₂NH₂)(OH)₂–OSiH₃", "note": "Associative.", "ωB97M-V": 49.8, "PBE0-D3(BJ)": 53.0, "r²SCAN-D4": 49.5, "LC-ωPBE-D3(BJ)": 43.5, "ωB97M-V in C-PCM": 51.6}, {"member": "Si((CH₂)₃NH₂)(OH)₂–OSiH₃", "note": "Associative.", "ωB97M-V": 54.4, "PBE0-D3(BJ)": 57.2, "r²SCAN-D4": 54.1, "LC-ωPBE-D3(BJ)": 47.9, "ωB97M-V in C-PCM": 51.8}, {"member": "Si(CH₂SiH₃)(OH)₂–OSiH₃", "note": "Associative.", "ωB97M-V": 88.4, "PBE0-D3(BJ)": 78.4, "r²SCAN-D4": 73.7, "LC-ωPBE-D3(BJ)": 82.5, "ωB97M-V in C-PCM": 88.9}]}, {"quantity": "the path's highest free energy above the separate reactants at 25 °C, in kJ/mol", "methods_and_checks": ["Each cluster is a free molecule, whose name gives the bond that breaks after a dash, or as atoms 1 and 2 of its SMILES, and one step's rate isn't a film's etch rate. The functionals' values are def2-TZVPD single points by PySCF 2.15.1, in SMD water unless another continuum is named, on B3LYP-D4's structures, which a learned potential proposed, and with B3LYP-D4's vibrations. Any CCSD(T) is Psi4 1.11's DLPNO, with MP2's correction to the basis limit and ωB97M-V's solvation. The separate reactants are the cluster alone, and the etchant with its waters, each at 1 mol/L but for water, which is pure. Every method's barrier is along the path whose top is the lowest found by ωB97M-V, though it may start from a minimum beside that path, and every method's highest free energy is on that same path, which needn't be the lowest by the other methods. These calculations missed their check against measurements. ωB97M-V's barriers are 13 kJ/mol (17%) off on average for molecules in water, and order 49 of 53 clearly different pairs rightly, but its differences are about as far off as the measured ones are large. Against films' etch rates it's 27 kJ/mol (30%) off for Si, Ge and their compounds, and 44 (54%) too low for metals' oxides. It orders only 24 of 35 clear pairs of films rightly, and wrongly makes nitride faster than silica in dilute HF, and Ge slower than Si in H₂O₂."], "members": [{"member": "Si(CH₃)(OH)₂–OSiH₃", "ωB97M-V": 85.2, "PBE0-D3(BJ)": 82.2, "r²SCAN-D4": 75.2, "LC-ωPBE-D3(BJ)": 83.1, "CCSD(T)": 96.3, "ωB97M-V in C-PCM": 86.9}, {"member": "Si(C₂H₅)(OH)₂–OSiH₃", "ωB97M-V": 83.0, "PBE0-D3(BJ)": 77.5, "r²SCAN-D4": 75.9, "LC-ωPBE-D3(BJ)": 76.8, "ωB97M-V in C-PCM": 85.5}, {"member": "Si(C(CH₃)₃)(OH)₂–OSiH₃", "ωB97M-V": 100.6, "PBE0-D3(BJ)": 97.6, "r²SCAN-D4": 95.1, "LC-ωPBE-D3(BJ)": 98.6, "ωB97M-V in C-PCM": 103.2}, {"member": "Si(CH=CH₂)(OH)₂–OSiH₃", "ωB97M-V": 85.0, "PBE0-D3(BJ)": 78.8, "r²SCAN-D4": 72.2, "LC-ωPBE-D3(BJ)": 80.7, "ωB97M-V in C-PCM": 83.1}, {"member": "Si(C₆H₅)(OH)₂–OSiH₃", "ωB97M-V": 65.9, "PBE0-D3(BJ)": 67.0, "r²SCAN-D4": 66.1, "LC-ωPBE-D3(BJ)": 64.2, "ωB97M-V in C-PCM": 71.5}, {"member": "Si(CF₃)(OH)₂–OSiH₃", "ωB97M-V": 47.3, "ωB97M-V in C-PCM": 48.9}, {"member": "Si(CH₂CH₂CF₃)(OH)₂–OSiH₃", "ωB97M-V": 78.0, "PBE0-D3(BJ)": 77.7, "r²SCAN-D4": 72.3, "LC-ωPBE-D3(BJ)": 76.3, "ωB97M-V in C-PCM": 79.3}, {"member": "Si(CH₂Cl)(OH)₂–OSiH₃", "ωB97M-V": 82.0, "PBE0-D3(BJ)": 71.8, "r²SCAN-D4": 66.9, "LC-ωPBE-D3(BJ)": 76.4, "ωB97M-V in C-PCM": 82.4}, {"member": "Si(CH₂OH)(OH)₂–OSiH₃", "ωB97M-V": 64.2, "PBE0-D3(BJ)": 59.7, "r²SCAN-D4": 55.6, "LC-ωPBE-D3(BJ)": 63.6, "ωB97M-V in C-PCM": 61.6}, {"member": "Si(CH₂NH₂)(OH)₂–OSiH₃", "ωB97M-V": 11.9, "PBE0-D3(BJ)": 2.8, "r²SCAN-D4": -2.2, "LC-ωPBE-D3(BJ)": 3.4, "ωB97M-V in C-PCM": 10.7}, {"member": "Si((CH₂)₃NH₂)(OH)₂–OSiH₃", "ωB97M-V": 32.1, "PBE0-D3(BJ)": 29.7, "r²SCAN-D4": 24.1, "LC-ωPBE-D3(BJ)": 27.2, "ωB97M-V in C-PCM": 29.1}, {"member": "Si(CH₂SiH₃)(OH)₂–OSiH₃", "ωB97M-V": 88.4, "PBE0-D3(BJ)": 78.4, "r²SCAN-D4": 73.7, "LC-ωPBE-D3(BJ)": 82.5, "ωB97M-V in C-PCM": 88.9}]}, {"quantity": "the free energy of the whole reaction with the neutral reagent, between separate molecules with no explicit water at 25 °C, in kJ/mol", "methods_and_checks": ["Each cluster is a free molecule, whose name gives the bond that breaks after a dash, or as atoms 1 and 2 of its SMILES, and one step's rate isn't a film's etch rate. The functionals' values are def2-TZVPD single points by PySCF 2.15.1, in SMD water unless another continuum is named, on B3LYP-D4's structures, which a learned potential proposed, and with B3LYP-D4's vibrations. Any CCSD(T) is Psi4 1.11's DLPNO, with MP2's correction to the basis limit and ωB97M-V's solvation. The separate reactants are the cluster alone, and the etchant with its waters, each at 1 mol/L but for water, which is pure.", "Against eight measured equilibria, ωB97M-V's net reactions are 28 kJ/mol (109%) too favourable for the four in which HF replaces a borate's OH, and 6 (47%) off on average for the rest."], "members": [{"member": "Si(CH₃)(OH)₂–OSiH₃", "ωB97M-V": 5.0, "PBE0-D3(BJ)": 4.6, "r²SCAN-D4": 5.5, "LC-ωPBE-D3(BJ)": 4.6, "CCSD(T)": 5.8, "ωB97M-V in C-PCM": 3.8}, {"member": "Si(C₂H₅)(OH)₂–OSiH₃", "ωB97M-V": 6.6, "PBE0-D3(BJ)": 6.0, "r²SCAN-D4": 7.1, "LC-ωPBE-D3(BJ)": 6.2, "CCSD(T)": 7.6, "ωB97M-V in C-PCM": 5.2}, {"member": "Si(C(CH₃)₃)(OH)₂–OSiH₃", "ωB97M-V": 7.8, "PBE0-D3(BJ)": 5.6, "r²SCAN-D4": 7.9, "LC-ωPBE-D3(BJ)": 6.4, "CCSD(T)": 8.3, "ωB97M-V in C-PCM": 8.9}, {"member": "Si(CH=CH₂)(OH)₂–OSiH₃", "ωB97M-V": 9.6, "PBE0-D3(BJ)": 9.1, "r²SCAN-D4": 9.9, "LC-ωPBE-D3(BJ)": 9.4, "CCSD(T)": 10.6, "ωB97M-V in C-PCM": 8.5}, {"member": "Si(C₆H₅)(OH)₂–OSiH₃", "ωB97M-V": 8.2, "PBE0-D3(BJ)": 7.7, "r²SCAN-D4": 8.9, "LC-ωPBE-D3(BJ)": 7.0, "CCSD(T)": 10.1, "ωB97M-V in C-PCM": 12.2}, {"member": "Si(CF₃)(OH)₂–OSiH₃", "ωB97M-V": 19.3, "PBE0-D3(BJ)": 19.1, "r²SCAN-D4": 19.7, "LC-ωPBE-D3(BJ)": 18.7, "CCSD(T)": 20.6, "ωB97M-V in C-PCM": 24.0}, {"member": "Si(CH₂CH₂CF₃)(OH)₂–OSiH₃", "ωB97M-V": 10.8, "PBE0-D3(BJ)": 10.4, "r²SCAN-D4": 11.4, "LC-ωPBE-D3(BJ)": 10.5, "CCSD(T)": 11.6, "ωB97M-V in C-PCM": 10.9}, {"member": "Si(CH₂Cl)(OH)₂–OSiH₃", "ωB97M-V": 10.9, "PBE0-D3(BJ)": 11.3, "r²SCAN-D4": 12.4, "LC-ωPBE-D3(BJ)": 10.7, "CCSD(T)": 12.4, "ωB97M-V in C-PCM": 10.1}, {"member": "Si(CH₂OH)(OH)₂–OSiH₃", "ωB97M-V": -0.2, "PBE0-D3(BJ)": -3.6, "r²SCAN-D4": -2.8, "LC-ωPBE-D3(BJ)": -1.9, "CCSD(T)": 0.5, "ωB97M-V in C-PCM": -0.4}, {"member": "Si(CH₂NH₂)(OH)₂–OSiH₃", "note": "The form of NC[Si](O)(O)OP(=O)(O)O that is used has NH₃(C) and O(P) in place of the named form's NH₂(C) and OH(P), since none was found that is clearly lower by ωB97M-V.", "ωB97M-V": -52.0, "PBE0-D3(BJ)": -57.8, "r²SCAN-D4": -57.5, "LC-ωPBE-D3(BJ)": -58.4, "CCSD(T)": -52.9, "ωB97M-V in C-PCM": -40.4}, {"member": "Si((CH₂)₃NH₂)(OH)₂–OSiH₃", "note": "The form of NCCC[Si](O)(O)OP(=O)(O)O that is used has NH₃(C) and O(P) in place of the named form's NH₂(C) and OH(P), since none was found that is clearly lower by ωB97M-V.", "ωB97M-V": -47.0, "PBE0-D3(BJ)": -45.8, "r²SCAN-D4": -44.9, "LC-ωPBE-D3(BJ)": -50.6, "CCSD(T)": -46.0, "ωB97M-V in C-PCM": -33.9}, {"member": "Si(CH₂SiH₃)(OH)₂–OSiH₃", "ωB97M-V": 6.9, "PBE0-D3(BJ)": 6.8, "r²SCAN-D4": 7.4, "LC-ωPBE-D3(BJ)": 7.1, "CCSD(T)": 7.6, "ωB97M-V in C-PCM": 5.5}], "agreement": {"margin": 4.0, "all methods": {"on_each_member's_sign": {"agree": 10, "disagree": 0, "too_close_to_tell": 2}, "on_each_pair's_order": {"agree": 42, "disagree": 0, "too_close_to_tell": 24}}, "PBE0-D3(BJ) against ωB97M-V": {"on_each_member's_sign": {"agree": 11, "disagree": 0, "too_close_to_tell": 1}, "on_each_pair's_order": {"agree": 43, "disagree": 0, "too_close_to_tell": 23}, "mean_difference": -1.04, "mean_absolute_difference_as_percent_of_the_mean_size": 8.5, "mean_absolute_difference_in_changes_between_members_as_percent_of_their_mean_size": 9.1}, "r²SCAN-D4 against ωB97M-V": {"on_each_member's_sign": {"agree": 11, "disagree": 0, "too_close_to_tell": 1}, "on_each_pair's_order": {"agree": 43, "disagree": 0, "too_close_to_tell": 23}, "mean_difference": -0.075, "mean_absolute_difference_as_percent_of_the_mean_size": 8.3, "mean_absolute_difference_in_changes_between_members_as_percent_of_their_mean_size": 9.0}, "LC-ωPBE-D3(BJ) against ωB97M-V": {"on_each_member's_sign": {"agree": 11, "disagree": 0, "too_close_to_tell": 1}, "on_each_pair's_order": {"agree": 43, "disagree": 0, "too_close_to_tell": 23}, "mean_difference": -1.35, "mean_absolute_difference_as_percent_of_the_mean_size": 9.0, "mean_absolute_difference_in_changes_between_members_as_percent_of_their_mean_size": 8.6}, "CCSD(T) against ωB97M-V": {"on_each_member's_sign": {"agree": 11, "disagree": 0, "too_close_to_tell": 1}, "on_each_pair's_order": {"agree": 42, "disagree": 0, "too_close_to_tell": 24}, "mean_difference": 0.858, "mean_absolute_difference_as_percent_of_the_mean_size": 6.6, "mean_absolute_difference_in_changes_between_members_as_percent_of_their_mean_size": 3.3}, "ωB97M-V in C-PCM against ωB97M-V": {"on_each_member's_sign": {"agree": 10, "disagree": 0, "too_close_to_tell": 2}, "on_each_pair's_order": {"agree": 43, "disagree": 0, "too_close_to_tell": 23}, "mean_difference": 2.38, "mean_absolute_difference_as_percent_of_the_mean_size": 22.1, "mean_absolute_difference_in_changes_between_members_as_percent_of_their_mean_size": 24.8}}}]}